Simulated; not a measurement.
{"series": "Cl atoms in place of O in amorphous InGaZnO₄ of low density (5.24 g/cm³)", "what_changes": "the site, named by the metals about the O that was taken out", "about": "These values are gathered from the members' own records, and the series may have further members that aren't given here. A pair of members is compared in the methods that have both. The methods disagree on it if two put it in opposite orders, each by more than any stated margin, and it's otherwise too close to tell if one is within that margin. Signs are counted likewise. A percentage is null where the mean size is within the margin. Agreement between methods doesn't show that they're right.", "quantities": [{"quantity": "the level (+1/−1) from the conduction edge, in eV", "methods_and_checks": ["Plane-wave PAW DFT in our DFT code, in periodic amorphous cells of about 72 metal atoms that a learned potential quenched and r²SCAN relaxed. r²SCAN found the structures, and the hybrids are single points there. DD-PBE0 has 1/ε∞ of exact exchange, and HISS is a double range-separated hybrid. Each site is an O that was chosen at random, apart from its cell's others. \"HSE06, relaxed\" is no single point, but has each structure converged again in HSE06. At each charge DFT relaxed starting structures about the site. Where a first round of those gave a form of the wanted sort, with an even number of electrons, a learned potential proposed more. The lowest form of that sort was taken, which needn't be the lowest in the cell. Where hops were searched, it then settled, step by step, into any lower minimum that it reaches with its charge kept, either over less than 0.2 eV or, if that minimum is no hop away, by a way no higher than its lowest hop. The film wasn't annealed about it. At +1 it's the ion Cl⁻ at the chosen O's site, or within 2.5 Å of it. At −1, r²SCAN searched for a form that traps two further electrons on metals, of which one lies within 4.2 Å of that site or of the ion. Where there is none, or the level (+1/−1) lies over the conduction edge, it's a shallow donor as far as this search shows, and any such trap is at most metastable. Its starts had the ion at or beside its site, so that form and level are for an ion that has had no time to diffuse away. Parting into a neutral vacancy and a distant ion is often lower, and is estimated apart, where both were calculated. That adds the vacancy's formation energy to that of the added ion that is its cell's lowest in r²SCAN, with no interaction or barrier. Charge 0 wasn't searched, since all three traps of one electron that we tested gave it to the band in a larger cell. A formation energy has the Fermi level at the same method's conduction edge, counts Cl from ½Cl₂ and O from ½O₂ at rest, and has Kumagai and Oba's correction for a charge's images. A level (q/q′) is the Fermi level at which those charges' lowest forms tie. Unless they say otherwise, levels are counted from the same method's conduction edge in the perfect cell, with its atoms at rest, so a positive one is in the band. The valence edge is that cell's highest filled level, and a level under it means that the holes would rather be in the band. Two charges' forms may lie at different places, and what is calculated from both then includes the energy of that move. A site that has no such form, as one that traps nothing, has no value. At 30 sites of ten such defects in three compositions, r²SCAN's search was repeated with up to twice the starts and other random shakes. Of their 55 forms, 51 kept their energy within 0.05 eV. The other four differed by 0.3 to 0.5 eV (20 to 35% of r²SCAN's mean gap), two each way, so a search can miss a lower form. The two that fell were among the five traps beside F or Cl, so the level (+1/−1) may well be too high, there by 0.15 eV. In cells four times as large, relaxed again in r²SCAN at the lower cutoff and with no new search, 55 formation energies moved by 0.13 eV, and 39 levels by 0.12 (root mean squares; both about 9% of that gap). Those of charged added O, of two holes and of two trapped electrons moved by up to 0.5. At the same structures, 16 r²SCAN levels differed in VASP by 0.04 eV, and 47 formation energies by 0.08 (root mean squares; 3 and 6% of that gap). At 15 sites this defect's formation energy at +1 was higher there, by 0.13 eV (9%) on average, for a reason that we haven't traced. From each method's conduction edge, 27 two-electron levels of added O, and of N, F or Cl in an O's place, lay on average 0.60 eV higher in r²SCAN than in the RPA with G₀W₀'s edge, and 0.42 higher in HSE06 (20 and 14% of G₀W₀'s gap). DD-PBE0's and HISS's differed from the RPA's by 2 and 4% of it (root mean squares). No energy or level of this defect in an amorphous film was compared with a measurement, so those and their trends with composition are unchecked. In crystals, the enthalpies of making ZnCl₂, GaCl₃ and InCl₃ from their metals' oxides and Cl₂, with O₂ given off, were compared with measured ones, at 298 K and with r²SCAN's harmonic modes. HSE06's were 0.06 eV off for each Cl (a root mean square; 25% of these small enthalpies), within our bar of 0.2 eV, r²SCAN's 28%, DD-PBE0's 24% and HISS's 9%. HSE06's changes between metals were off by 12% of the measured changes, within our bar of 50%. None has dispersion, which would lower these open crystals, so errors may cancel there. HSE06's gap of amorphous InGaZnO₄ is 21% under measured ones, and DD-PBE0's and HISS's are 8 to 9% over."], "members": [{"member": "cell 1, site 110 (InGaZn)", "note": "Its charges' forms lie 2.6 Å apart. One of its forms is shallow in r²SCAN.", "HSE06": 0.17, "DD-PBE0": -0.32, "HISS": -0.12, "HSE06, relaxed": 0.13}, {"member": "cell 2, site 117 (In2Zn2)", "note": "Its charges' forms lie 3.2 Å apart. One of its forms is shallow in r²SCAN.", "r²SCAN": 0.9, "HSE06": 0.69, "DD-PBE0": 0.2, "HISS": 0.44, "HSE06, relaxed": 0.65}, {"member": "cell 3, site 140 (Ga2Zn)", "r²SCAN": 0.53, "HSE06": 0.27, "DD-PBE0": -0.19, "HISS": 0.1, "HSE06, relaxed": 0.23}, {"member": "cell 4, site 124 (In2Zn2)", "note": "One of its forms is shallow in r²SCAN.", "DD-PBE0": 0.15, "HISS": 0.44, "HSE06, relaxed": 0.55}, {"member": "cell 5, site 151 (Ga2Zn)", "note": "One of its forms is shallow in r²SCAN.", "r²SCAN": 0.9, "HSE06": 0.73, "DD-PBE0": 0.25, "HISS": 0.48, "HSE06, relaxed": 0.7}, {"member": "cell 6, site 159 (In2Ga)", "note": "One of its forms is shallow in r²SCAN.", "HSE06": 0.46, "DD-PBE0": 0.01, "HISS": 0.29, "HSE06, relaxed": 0.42}, {"member": "cell 7, site 142 (Ga2Zn2)", "note": "A form of it settled lower while its hops were searched.", "r²SCAN": 0.59, "HSE06": 0.45, "DD-PBE0": -0.02, "HISS": 0.21, "HSE06, relaxed": 0.4}, {"member": "cell 8, site 75 (Ga2Zn)", "note": "Its charges' forms lie 4.4 Å apart. A form of it settled lower while its hops were searched.", "r²SCAN": 0.99, "HSE06": 0.85, "HISS": 0.66, "HSE06, relaxed": 0.83}]}, {"quantity": "the formation energy at charge +1, in eV", "methods_and_checks": ["Plane-wave PAW DFT in our DFT code, in periodic amorphous cells of about 72 metal atoms that a learned potential quenched and r²SCAN relaxed. r²SCAN found the structures, and the hybrids are single points there. DD-PBE0 has 1/ε∞ of exact exchange, and HISS is a double range-separated hybrid. Each site is an O that was chosen at random, apart from its cell's others. \"HSE06, relaxed\" is no single point, but has each structure converged again in HSE06. At each charge DFT relaxed starting structures about the site. Where a first round of those gave a form of the wanted sort, with an even number of electrons, a learned potential proposed more. The lowest form of that sort was taken, which needn't be the lowest in the cell. Where hops were searched, it then settled, step by step, into any lower minimum that it reaches with its charge kept, either over less than 0.2 eV or, if that minimum is no hop away, by a way no higher than its lowest hop. The film wasn't annealed about it. At +1 it's the ion Cl⁻ at the chosen O's site, or within 2.5 Å of it. At −1, r²SCAN searched for a form that traps two further electrons on metals, of which one lies within 4.2 Å of that site or of the ion. Where there is none, or the level (+1/−1) lies over the conduction edge, it's a shallow donor as far as this search shows, and any such trap is at most metastable. Its starts had the ion at or beside its site, so that form and level are for an ion that has had no time to diffuse away. Parting into a neutral vacancy and a distant ion is often lower, and is estimated apart, where both were calculated. That adds the vacancy's formation energy to that of the added ion that is its cell's lowest in r²SCAN, with no interaction or barrier. Charge 0 wasn't searched, since all three traps of one electron that we tested gave it to the band in a larger cell. A formation energy has the Fermi level at the same method's conduction edge, counts Cl from ½Cl₂ and O from ½O₂ at rest, and has Kumagai and Oba's correction for a charge's images. A level (q/q′) is the Fermi level at which those charges' lowest forms tie. Unless they say otherwise, levels are counted from the same method's conduction edge in the perfect cell, with its atoms at rest, so a positive one is in the band. The valence edge is that cell's highest filled level, and a level under it means that the holes would rather be in the band. Two charges' forms may lie at different places, and what is calculated from both then includes the energy of that move. A site that has no such form, as one that traps nothing, has no value. At 30 sites of ten such defects in three compositions, r²SCAN's search was repeated with up to twice the starts and other random shakes. Of their 55 forms, 51 kept their energy within 0.05 eV. The other four differed by 0.3 to 0.5 eV (20 to 35% of r²SCAN's mean gap), two each way, so a search can miss a lower form. The two that fell were among the five traps beside F or Cl, so the level (+1/−1) may well be too high, there by 0.15 eV. In cells four times as large, relaxed again in r²SCAN at the lower cutoff and with no new search, 55 formation energies moved by 0.13 eV, and 39 levels by 0.12 (root mean squares; both about 9% of that gap). Those of charged added O, of two holes and of two trapped electrons moved by up to 0.5. At the same structures, 16 r²SCAN levels differed in VASP by 0.04 eV, and 47 formation energies by 0.08 (root mean squares; 3 and 6% of that gap). At 15 sites this defect's formation energy at +1 was higher there, by 0.13 eV (9%) on average, for a reason that we haven't traced. From each method's conduction edge, 27 two-electron levels of added O, and of N, F or Cl in an O's place, lay on average 0.60 eV higher in r²SCAN than in the RPA with G₀W₀'s edge, and 0.42 higher in HSE06 (20 and 14% of G₀W₀'s gap). DD-PBE0's and HISS's differed from the RPA's by 2 and 4% of it (root mean squares). No energy or level of this defect in an amorphous film was compared with a measurement, so those and their trends with composition are unchecked. In crystals, the enthalpies of making ZnCl₂, GaCl₃ and InCl₃ from their metals' oxides and Cl₂, with O₂ given off, were compared with measured ones, at 298 K and with r²SCAN's harmonic modes. HSE06's were 0.06 eV off for each Cl (a root mean square; 25% of these small enthalpies), within our bar of 0.2 eV, r²SCAN's 28%, DD-PBE0's 24% and HISS's 9%. HSE06's changes between metals were off by 12% of the measured changes, within our bar of 50%. None has dispersion, which would lower these open crystals, so errors may cancel there. HSE06's gap of amorphous InGaZnO₄ is 21% under measured ones, and DD-PBE0's and HISS's are 8 to 9% over."], "members": [{"member": "cell 1, site 110 (InGaZn)", "r²SCAN": 1.35, "HSE06": 1.76, "DD-PBE0": 2.32, "HISS": 2.35, "HSE06, relaxed": 1.8}, {"member": "cell 2, site 117 (In2Zn2)", "note": "Its own metals are InZn2.", "r²SCAN": 1.0, "HSE06": 1.33, "DD-PBE0": 1.85, "HISS": 1.77, "HSE06, relaxed": 1.37}, {"member": "cell 3, site 140 (Ga2Zn)", "note": "Its own metals are GaZn.", "r²SCAN": 0.95, "HSE06": 1.25, "DD-PBE0": 1.76, "HISS": 1.7, "HSE06, relaxed": 1.29}, {"member": "cell 4, site 124 (In2Zn2)", "note": "Its own metals are InZn2.", "r²SCAN": 0.78, "HSE06": 1.19, "DD-PBE0": 1.7, "HISS": 1.59, "HSE06, relaxed": 1.23}, {"member": "cell 5, site 151 (Ga2Zn)", "note": "Its own metals are Ga2.", "r²SCAN": 1.64, "HSE06": 1.92, "HSE06, relaxed": 1.95}, {"member": "cell 6, site 159 (In2Ga)", "note": "Its own metals are InGa.", "r²SCAN": 1.09, "HSE06": 1.42, "DD-PBE0": 1.91, "HISS": 1.82, "HSE06, relaxed": 1.45}, {"member": "cell 7, site 142 (Ga2Zn2)", "note": "Its own metals are In2Zn. A form of it settled lower while its hops were searched.", "r²SCAN": 1.35, "HSE06": 1.63, "DD-PBE0": 2.1, "HISS": 2.03, "HSE06, relaxed": 1.69}, {"member": "cell 8, site 75 (Ga2Zn)", "note": "Its own metals are Ga. A form of it settled lower while its hops were searched.", "r²SCAN": 0.68, "HSE06": 0.98, "DD-PBE0": 1.47, "HISS": 1.35, "HSE06, relaxed": 1.02}]}, {"quantity": "the formation energy at charge −1, in eV", "methods_and_checks": ["Plane-wave PAW DFT in our DFT code, in periodic amorphous cells of about 72 metal atoms that a learned potential quenched and r²SCAN relaxed. r²SCAN found the structures, and the hybrids are single points there. DD-PBE0 has 1/ε∞ of exact exchange, and HISS is a double range-separated hybrid. Each site is an O that was chosen at random, apart from its cell's others. \"HSE06, relaxed\" is no single point, but has each structure converged again in HSE06. At each charge DFT relaxed starting structures about the site. Where a first round of those gave a form of the wanted sort, with an even number of electrons, a learned potential proposed more. The lowest form of that sort was taken, which needn't be the lowest in the cell. Where hops were searched, it then settled, step by step, into any lower minimum that it reaches with its charge kept, either over less than 0.2 eV or, if that minimum is no hop away, by a way no higher than its lowest hop. The film wasn't annealed about it. At +1 it's the ion Cl⁻ at the chosen O's site, or within 2.5 Å of it. At −1, r²SCAN searched for a form that traps two further electrons on metals, of which one lies within 4.2 Å of that site or of the ion. Where there is none, or the level (+1/−1) lies over the conduction edge, it's a shallow donor as far as this search shows, and any such trap is at most metastable. Its starts had the ion at or beside its site, so that form and level are for an ion that has had no time to diffuse away. Parting into a neutral vacancy and a distant ion is often lower, and is estimated apart, where both were calculated. That adds the vacancy's formation energy to that of the added ion that is its cell's lowest in r²SCAN, with no interaction or barrier. Charge 0 wasn't searched, since all three traps of one electron that we tested gave it to the band in a larger cell. A formation energy has the Fermi level at the same method's conduction edge, counts Cl from ½Cl₂ and O from ½O₂ at rest, and has Kumagai and Oba's correction for a charge's images. A level (q/q′) is the Fermi level at which those charges' lowest forms tie. Unless they say otherwise, levels are counted from the same method's conduction edge in the perfect cell, with its atoms at rest, so a positive one is in the band. The valence edge is that cell's highest filled level, and a level under it means that the holes would rather be in the band. Two charges' forms may lie at different places, and what is calculated from both then includes the energy of that move. A site that has no such form, as one that traps nothing, has no value. At 30 sites of ten such defects in three compositions, r²SCAN's search was repeated with up to twice the starts and other random shakes. Of their 55 forms, 51 kept their energy within 0.05 eV. The other four differed by 0.3 to 0.5 eV (20 to 35% of r²SCAN's mean gap), two each way, so a search can miss a lower form. The two that fell were among the five traps beside F or Cl, so the level (+1/−1) may well be too high, there by 0.15 eV. In cells four times as large, relaxed again in r²SCAN at the lower cutoff and with no new search, 55 formation energies moved by 0.13 eV, and 39 levels by 0.12 (root mean squares; both about 9% of that gap). Those of charged added O, of two holes and of two trapped electrons moved by up to 0.5. At the same structures, 16 r²SCAN levels differed in VASP by 0.04 eV, and 47 formation energies by 0.08 (root mean squares; 3 and 6% of that gap). At 15 sites this defect's formation energy at +1 was higher there, by 0.13 eV (9%) on average, for a reason that we haven't traced. From each method's conduction edge, 27 two-electron levels of added O, and of N, F or Cl in an O's place, lay on average 0.60 eV higher in r²SCAN than in the RPA with G₀W₀'s edge, and 0.42 higher in HSE06 (20 and 14% of G₀W₀'s gap). DD-PBE0's and HISS's differed from the RPA's by 2 and 4% of it (root mean squares). No energy or level of this defect in an amorphous film was compared with a measurement, so those and their trends with composition are unchecked. In crystals, the enthalpies of making ZnCl₂, GaCl₃ and InCl₃ from their metals' oxides and Cl₂, with O₂ given off, were compared with measured ones, at 298 K and with r²SCAN's harmonic modes. HSE06's were 0.06 eV off for each Cl (a root mean square; 25% of these small enthalpies), within our bar of 0.2 eV, r²SCAN's 28%, DD-PBE0's 24% and HISS's 9%. HSE06's changes between metals were off by 12% of the measured changes, within our bar of 50%. None has dispersion, which would lower these open crystals, so errors may cancel there. HSE06's gap of amorphous InGaZnO₄ is 21% under measured ones, and DD-PBE0's and HISS's are 8 to 9% over."], "members": [{"member": "cell 1, site 110 (InGaZn)", "note": "Its own metals are InZn. One of its forms is shallow in r²SCAN.", "HSE06": 2.1, "DD-PBE0": 1.67, "HISS": 2.12, "HSE06, relaxed": 2.05}, {"member": "cell 2, site 117 (In2Zn2)", "note": "Its own metals are InZn. One of its forms is shallow in r²SCAN.", "HSE06": 2.71, "DD-PBE0": 2.24, "HISS": 2.65, "HSE06, relaxed": 2.66}, {"member": "cell 3, site 140 (Ga2Zn)", "note": "Its own metals are GaZn.", "r²SCAN": 2.01, "HSE06": 1.79, "DD-PBE0": 1.37, "HISS": 1.89, "HSE06, relaxed": 1.75}, {"member": "cell 4, site 124 (In2Zn2)", "note": "Its own metals are InZn2. One of its forms is shallow in r²SCAN.", "HSE06": 2.42, "DD-PBE0": 1.99, "HISS": 2.47, "HSE06, relaxed": 2.33}, {"member": "cell 5, site 151 (Ga2Zn)", "note": "Its own metals are InGa. One of its forms is shallow in r²SCAN.", "HSE06": 3.39, "DD-PBE0": 2.9, "HISS": 3.27, "HSE06, relaxed": 3.36}, {"member": "cell 6, site 159 (In2Ga)", "note": "One of its forms is shallow in r²SCAN.", "HSE06": 2.34, "DD-PBE0": 1.93, "HISS": 2.39, "HSE06, relaxed": 2.3}, {"member": "cell 7, site 142 (Ga2Zn2)", "note": "Its own metals are InZn.", "r²SCAN": 2.53, "HSE06": 2.53, "DD-PBE0": 2.07, "HISS": 2.46, "HSE06, relaxed": 2.49}, {"member": "cell 8, site 75 (Ga2Zn)", "note": "Its own metals are InZn.", "r²SCAN": 2.66, "HSE06": 2.69, "DD-PBE0": 2.23, "HISS": 2.66, "HSE06, relaxed": 2.67}]}, {"quantity": "the Fermi level at which the ion at charge +1 would take two electrons and part into a neutral vacancy and a distant ion, from the conduction edge, in eV", "methods_and_checks": ["Plane-wave PAW DFT in our DFT code, in periodic amorphous cells of about 72 metal atoms that a learned potential quenched and r²SCAN relaxed. r²SCAN found the structures, and the hybrids are single points there. DD-PBE0 has 1/ε∞ of exact exchange, and HISS is a double range-separated hybrid. Each site is an O that was chosen at random, apart from its cell's others. \"HSE06, relaxed\" is no single point, but has each structure converged again in HSE06. At each charge DFT relaxed starting structures about the site. Where a first round of those gave a form of the wanted sort, with an even number of electrons, a learned potential proposed more. The lowest form of that sort was taken, which needn't be the lowest in the cell. Where hops were searched, it then settled, step by step, into any lower minimum that it reaches with its charge kept, either over less than 0.2 eV or, if that minimum is no hop away, by a way no higher than its lowest hop. The film wasn't annealed about it. At +1 it's the ion Cl⁻ at the chosen O's site, or within 2.5 Å of it. At −1, r²SCAN searched for a form that traps two further electrons on metals, of which one lies within 4.2 Å of that site or of the ion. Where there is none, or the level (+1/−1) lies over the conduction edge, it's a shallow donor as far as this search shows, and any such trap is at most metastable. Its starts had the ion at or beside its site, so that form and level are for an ion that has had no time to diffuse away. Parting into a neutral vacancy and a distant ion is often lower, and is estimated apart, where both were calculated. That adds the vacancy's formation energy to that of the added ion that is its cell's lowest in r²SCAN, with no interaction or barrier. Charge 0 wasn't searched, since all three traps of one electron that we tested gave it to the band in a larger cell. A formation energy has the Fermi level at the same method's conduction edge, counts Cl from ½Cl₂ and O from ½O₂ at rest, and has Kumagai and Oba's correction for a charge's images. A level (q/q′) is the Fermi level at which those charges' lowest forms tie. Unless they say otherwise, levels are counted from the same method's conduction edge in the perfect cell, with its atoms at rest, so a positive one is in the band. The valence edge is that cell's highest filled level, and a level under it means that the holes would rather be in the band. Two charges' forms may lie at different places, and what is calculated from both then includes the energy of that move. A site that has no such form, as one that traps nothing, has no value. At 30 sites of ten such defects in three compositions, r²SCAN's search was repeated with up to twice the starts and other random shakes. Of their 55 forms, 51 kept their energy within 0.05 eV. The other four differed by 0.3 to 0.5 eV (20 to 35% of r²SCAN's mean gap), two each way, so a search can miss a lower form. The two that fell were among the five traps beside F or Cl, so the level (+1/−1) may well be too high, there by 0.15 eV. In cells four times as large, relaxed again in r²SCAN at the lower cutoff and with no new search, 55 formation energies moved by 0.13 eV, and 39 levels by 0.12 (root mean squares; both about 9% of that gap). Those of charged added O, of two holes and of two trapped electrons moved by up to 0.5. At the same structures, 16 r²SCAN levels differed in VASP by 0.04 eV, and 47 formation energies by 0.08 (root mean squares; 3 and 6% of that gap). At 15 sites this defect's formation energy at +1 was higher there, by 0.13 eV (9%) on average, for a reason that we haven't traced. From each method's conduction edge, 27 two-electron levels of added O, and of N, F or Cl in an O's place, lay on average 0.60 eV higher in r²SCAN than in the RPA with G₀W₀'s edge, and 0.42 higher in HSE06 (20 and 14% of G₀W₀'s gap). DD-PBE0's and HISS's differed from the RPA's by 2 and 4% of it (root mean squares). No energy or level of this defect in an amorphous film was compared with a measurement, so those and their trends with composition are unchecked. In crystals, the enthalpies of making ZnCl₂, GaCl₃ and InCl₃ from their metals' oxides and Cl₂, with O₂ given off, were compared with measured ones, at 298 K and with r²SCAN's harmonic modes. HSE06's were 0.06 eV off for each Cl (a root mean square; 25% of these small enthalpies), within our bar of 0.2 eV, r²SCAN's 28%, DD-PBE0's 24% and HISS's 9%. HSE06's changes between metals were off by 12% of the measured changes, within our bar of 50%. None has dispersion, which would lower these open crystals, so errors may cancel there. HSE06's gap of amorphous InGaZnO₄ is 21% under measured ones, and DD-PBE0's and HISS's are 8 to 9% over."], "members": [{"member": "cell 1, site 110 (InGaZn)", "r²SCAN": 0.11, "HSE06": -0.12, "DD-PBE0": -0.63, "HISS": -0.45}, {"member": "cell 2, site 117 (In2Zn2)", "r²SCAN": 0.54, "HSE06": 0.26, "DD-PBE0": -0.24, "HISS": -0.06, "HSE06, relaxed": 0.21}, {"member": "cell 3, site 140 (Ga2Zn)", "r²SCAN": 0.63, "HSE06": 0.63, "DD-PBE0": 0.25, "HISS": 0.65, "HSE06, relaxed": 0.59}, {"member": "cell 4, site 124 (In2Zn2)", "r²SCAN": 0.83, "DD-PBE0": 0.12, "HISS": 0.37, "HSE06, relaxed": 0.57}, {"member": "cell 5, site 151 (Ga2Zn)", "r²SCAN": 0.29, "HSE06": 0.12, "DD-PBE0": -0.37, "HISS": -0.13, "HSE06, relaxed": 0.09}, {"member": "cell 6, site 159 (In2Ga)", "r²SCAN": 0.52, "HSE06": 0.31, "DD-PBE0": -0.14, "HISS": 0.13, "HSE06, relaxed": 0.26}, {"member": "cell 7, site 142 (Ga2Zn2)", "note": "A form of it settled lower while its hops were searched.", "r²SCAN": 0.68, "HSE06": 0.53, "DD-PBE0": 0.05, "HISS": 0.26, "HSE06, relaxed": 0.48}, {"member": "cell 8, site 75 (Ga2Zn)", "note": "A form of it settled lower while its hops were searched.", "r²SCAN": 0.71, "HSE06": 0.59, "DD-PBE0": 0.13, "HISS": 0.41, "HSE06, relaxed": 0.56}]}, {"quantity": "the energy of filling the same site's vacancy from ½Cl₂, from charge 0 to +1, with electrons at the conduction edge, in eV", "methods_and_checks": ["Plane-wave PAW DFT in our DFT code, in periodic amorphous cells of about 72 metal atoms that a learned potential quenched and r²SCAN relaxed. r²SCAN found the structures, and the hybrids are single points there. DD-PBE0 has 1/ε∞ of exact exchange, and HISS is a double range-separated hybrid. Each site is an O that was chosen at random, apart from its cell's others. \"HSE06, relaxed\" is no single point, but has each structure converged again in HSE06. At each charge DFT relaxed starting structures about the site. Where a first round of those gave a form of the wanted sort, with an even number of electrons, a learned potential proposed more. The lowest form of that sort was taken, which needn't be the lowest in the cell. Where hops were searched, it then settled, step by step, into any lower minimum that it reaches with its charge kept, either over less than 0.2 eV or, if that minimum is no hop away, by a way no higher than its lowest hop. The film wasn't annealed about it. At +1 it's the ion Cl⁻ at the chosen O's site, or within 2.5 Å of it. At −1, r²SCAN searched for a form that traps two further electrons on metals, of which one lies within 4.2 Å of that site or of the ion. Where there is none, or the level (+1/−1) lies over the conduction edge, it's a shallow donor as far as this search shows, and any such trap is at most metastable. Its starts had the ion at or beside its site, so that form and level are for an ion that has had no time to diffuse away. Parting into a neutral vacancy and a distant ion is often lower, and is estimated apart, where both were calculated. That adds the vacancy's formation energy to that of the added ion that is its cell's lowest in r²SCAN, with no interaction or barrier. Charge 0 wasn't searched, since all three traps of one electron that we tested gave it to the band in a larger cell. A formation energy has the Fermi level at the same method's conduction edge, counts Cl from ½Cl₂ and O from ½O₂ at rest, and has Kumagai and Oba's correction for a charge's images. A level (q/q′) is the Fermi level at which those charges' lowest forms tie. Unless they say otherwise, levels are counted from the same method's conduction edge in the perfect cell, with its atoms at rest, so a positive one is in the band. The valence edge is that cell's highest filled level, and a level under it means that the holes would rather be in the band. Two charges' forms may lie at different places, and what is calculated from both then includes the energy of that move. A site that has no such form, as one that traps nothing, has no value. At 30 sites of ten such defects in three compositions, r²SCAN's search was repeated with up to twice the starts and other random shakes. Of their 55 forms, 51 kept their energy within 0.05 eV. The other four differed by 0.3 to 0.5 eV (20 to 35% of r²SCAN's mean gap), two each way, so a search can miss a lower form. The two that fell were among the five traps beside F or Cl, so the level (+1/−1) may well be too high, there by 0.15 eV. In cells four times as large, relaxed again in r²SCAN at the lower cutoff and with no new search, 55 formation energies moved by 0.13 eV, and 39 levels by 0.12 (root mean squares; both about 9% of that gap). Those of charged added O, of two holes and of two trapped electrons moved by up to 0.5. At the same structures, 16 r²SCAN levels differed in VASP by 0.04 eV, and 47 formation energies by 0.08 (root mean squares; 3 and 6% of that gap). At 15 sites this defect's formation energy at +1 was higher there, by 0.13 eV (9%) on average, for a reason that we haven't traced. From each method's conduction edge, 27 two-electron levels of added O, and of N, F or Cl in an O's place, lay on average 0.60 eV higher in r²SCAN than in the RPA with G₀W₀'s edge, and 0.42 higher in HSE06 (20 and 14% of G₀W₀'s gap). DD-PBE0's and HISS's differed from the RPA's by 2 and 4% of it (root mean squares). No energy or level of this defect in an amorphous film was compared with a measurement, so those and their trends with composition are unchecked. In crystals, the enthalpies of making ZnCl₂, GaCl₃ and InCl₃ from their metals' oxides and Cl₂, with O₂ given off, were compared with measured ones, at 298 K and with r²SCAN's harmonic modes. HSE06's were 0.06 eV off for each Cl (a root mean square; 25% of these small enthalpies), within our bar of 0.2 eV, r²SCAN's 28%, DD-PBE0's 24% and HISS's 9%. HSE06's changes between metals were off by 12% of the measured changes, within our bar of 50%. None has dispersion, which would lower these open crystals, so errors may cancel there. HSE06's gap of amorphous InGaZnO₄ is 21% under measured ones, and DD-PBE0's and HISS's are 8 to 9% over."], "members": [{"member": "cell 1, site 110 (InGaZn)", "r²SCAN": -2.3, "HSE06": -1.74, "DD-PBE0": -1.32, "HISS": -1.6, "HSE06, relaxed": -1.7}, {"member": "cell 2, site 117 (In2Zn2)", "r²SCAN": -2.43, "HSE06": -1.88, "DD-PBE0": -1.49, "HISS": -1.87, "HSE06, relaxed": -1.83}, {"member": "cell 3, site 140 (Ga2Zn)", "r²SCAN": -2.95, "HSE06": -2.8, "DD-PBE0": -2.57, "HISS": -3.16, "HSE06, relaxed": -2.77}, {"member": "cell 4, site 124 (In2Zn2)", "r²SCAN": -3.22, "HSE06": -2.65, "DD-PBE0": -2.23, "HISS": -2.64, "HSE06, relaxed": -2.61}, {"member": "cell 5, site 151 (Ga2Zn)", "r²SCAN": -1.88, "HSE06": -1.43, "DD-PBE0": -1.02, "HISS": -1.43, "HSE06, relaxed": -1.39}, {"member": "cell 6, site 159 (In2Ga)", "r²SCAN": -2.92, "HSE06": -2.44, "DD-PBE0": -2.09, "HISS": -2.56, "HSE06, relaxed": -2.38}, {"member": "cell 8, site 75 (Ga2Zn)", "r²SCAN": -2.8, "HSE06": -2.39, "DD-PBE0": -2.02, "HISS": -2.47, "HSE06, relaxed": -2.36}], "agreement": {"margin": 0.05, "all methods": {"on_each_member's_sign": {"agree": 7, "disagree": 0}, "on_each_pair's_order": {"agree": 18, "disagree": 1, "too_close_to_tell": 2}}, "HSE06 against r²SCAN": {"on_each_member's_sign": {"agree": 7, "disagree": 0}, "on_each_pair's_order": {"agree": 18, "disagree": 1, "too_close_to_tell": 2}, "mean_difference": 0.453, "mean_absolute_difference_as_percent_of_the_mean_size": 17.1, "mean_absolute_difference_in_changes_between_members_as_percent_of_their_mean_size": 28.6}, "DD-PBE0 against r²SCAN": {"on_each_member's_sign": {"agree": 7, "disagree": 0}, "on_each_pair's_order": {"agree": 19, "disagree": 1, "too_close_to_tell": 1}, "mean_difference": 0.823, "mean_absolute_difference_as_percent_of_the_mean_size": 31.1, "mean_absolute_difference_in_changes_between_members_as_percent_of_their_mean_size": 40.3}, "HISS against r²SCAN": {"on_each_member's_sign": {"agree": 7, "disagree": 0}, "on_each_pair's_order": {"agree": 19, "disagree": 1, "too_close_to_tell": 1}, "mean_difference": 0.396, "mean_absolute_difference_as_percent_of_the_mean_size": 17.2, "mean_absolute_difference_in_changes_between_members_as_percent_of_their_mean_size": 59.0}, "HSE06, relaxed against r²SCAN": {"on_each_member's_sign": {"agree": 7, "disagree": 0}, "on_each_pair's_order": {"agree": 18, "disagree": 1, "too_close_to_tell": 2}, "mean_difference": 0.494, "mean_absolute_difference_as_percent_of_the_mean_size": 18.7, "mean_absolute_difference_in_changes_between_members_as_percent_of_their_mean_size": 29.6}}}, {"quantity": "the energy of filling the same site's vacancy from ½Cl₂, from charge +2 to +1, with electrons at the conduction edge, in eV", "methods_and_checks": ["Plane-wave PAW DFT in our DFT code, in periodic amorphous cells of about 72 metal atoms that a learned potential quenched and r²SCAN relaxed. r²SCAN found the structures, and the hybrids are single points there. DD-PBE0 has 1/ε∞ of exact exchange, and HISS is a double range-separated hybrid. Each site is an O that was chosen at random, apart from its cell's others. \"HSE06, relaxed\" is no single point, but has each structure converged again in HSE06. At each charge DFT relaxed starting structures about the site. Where a first round of those gave a form of the wanted sort, with an even number of electrons, a learned potential proposed more. The lowest form of that sort was taken, which needn't be the lowest in the cell. Where hops were searched, it then settled, step by step, into any lower minimum that it reaches with its charge kept, either over less than 0.2 eV or, if that minimum is no hop away, by a way no higher than its lowest hop. The film wasn't annealed about it. At +1 it's the ion Cl⁻ at the chosen O's site, or within 2.5 Å of it. At −1, r²SCAN searched for a form that traps two further electrons on metals, of which one lies within 4.2 Å of that site or of the ion. Where there is none, or the level (+1/−1) lies over the conduction edge, it's a shallow donor as far as this search shows, and any such trap is at most metastable. Its starts had the ion at or beside its site, so that form and level are for an ion that has had no time to diffuse away. Parting into a neutral vacancy and a distant ion is often lower, and is estimated apart, where both were calculated. That adds the vacancy's formation energy to that of the added ion that is its cell's lowest in r²SCAN, with no interaction or barrier. Charge 0 wasn't searched, since all three traps of one electron that we tested gave it to the band in a larger cell. A formation energy has the Fermi level at the same method's conduction edge, counts Cl from ½Cl₂ and O from ½O₂ at rest, and has Kumagai and Oba's correction for a charge's images. A level (q/q′) is the Fermi level at which those charges' lowest forms tie. Unless they say otherwise, levels are counted from the same method's conduction edge in the perfect cell, with its atoms at rest, so a positive one is in the band. The valence edge is that cell's highest filled level, and a level under it means that the holes would rather be in the band. Two charges' forms may lie at different places, and what is calculated from both then includes the energy of that move. A site that has no such form, as one that traps nothing, has no value. At 30 sites of ten such defects in three compositions, r²SCAN's search was repeated with up to twice the starts and other random shakes. Of their 55 forms, 51 kept their energy within 0.05 eV. The other four differed by 0.3 to 0.5 eV (20 to 35% of r²SCAN's mean gap), two each way, so a search can miss a lower form. The two that fell were among the five traps beside F or Cl, so the level (+1/−1) may well be too high, there by 0.15 eV. In cells four times as large, relaxed again in r²SCAN at the lower cutoff and with no new search, 55 formation energies moved by 0.13 eV, and 39 levels by 0.12 (root mean squares; both about 9% of that gap). Those of charged added O, of two holes and of two trapped electrons moved by up to 0.5. At the same structures, 16 r²SCAN levels differed in VASP by 0.04 eV, and 47 formation energies by 0.08 (root mean squares; 3 and 6% of that gap). At 15 sites this defect's formation energy at +1 was higher there, by 0.13 eV (9%) on average, for a reason that we haven't traced. From each method's conduction edge, 27 two-electron levels of added O, and of N, F or Cl in an O's place, lay on average 0.60 eV higher in r²SCAN than in the RPA with G₀W₀'s edge, and 0.42 higher in HSE06 (20 and 14% of G₀W₀'s gap). DD-PBE0's and HISS's differed from the RPA's by 2 and 4% of it (root mean squares). No energy or level of this defect in an amorphous film was compared with a measurement, so those and their trends with composition are unchecked. In crystals, the enthalpies of making ZnCl₂, GaCl₃ and InCl₃ from their metals' oxides and Cl₂, with O₂ given off, were compared with measured ones, at 298 K and with r²SCAN's harmonic modes. HSE06's were 0.06 eV off for each Cl (a root mean square; 25% of these small enthalpies), within our bar of 0.2 eV, r²SCAN's 28%, DD-PBE0's 24% and HISS's 9%. HSE06's changes between metals were off by 12% of the measured changes, within our bar of 50%. None has dispersion, which would lower these open crystals, so errors may cancel there. HSE06's gap of amorphous InGaZnO₄ is 21% under measured ones, and DD-PBE0's and HISS's are 8 to 9% over."], "members": [{"member": "cell 1, site 110 (InGaZn)", "r²SCAN": -2.82, "HSE06": -2.7, "DD-PBE0": -3.27, "HISS": -3.13, "HSE06, relaxed": -2.72}, {"member": "cell 2, site 117 (In2Zn2)", "r²SCAN": -2.27, "HSE06": -2.34, "DD-PBE0": -3.05, "HISS": -3.2, "HSE06, relaxed": -2.38}, {"member": "cell 3, site 140 (Ga2Zn)", "r²SCAN": -2.35, "DD-PBE0": -3.0, "HISS": -3.05, "HSE06, relaxed": -2.39}, {"member": "cell 4, site 124 (In2Zn2)", "r²SCAN": -2.93, "HSE06": -2.85, "DD-PBE0": -3.49, "HISS": -3.46, "HSE06, relaxed": -2.87}, {"member": "cell 5, site 151 (Ga2Zn)", "r²SCAN": -2.56, "HSE06": -2.39, "DD-PBE0": -2.93, "HISS": -2.91, "HSE06, relaxed": -2.41}, {"member": "cell 6, site 159 (In2Ga)", "r²SCAN": -3.42, "HSE06": -3.36, "DD-PBE0": -3.96, "HISS": -3.93, "HSE06, relaxed": -3.39}, {"member": "cell 8, site 75 (Ga2Zn)", "r²SCAN": -3.6, "HSE06": -3.61, "DD-PBE0": -4.2, "HISS": -4.19, "HSE06, relaxed": -3.66}]}, {"quantity": "the barrier of the lowest hop found at charge +1 (Cl moves to another place), in eV", "methods_and_checks": ["Plane-wave PAW DFT in our DFT code, in periodic amorphous cells of about 72 metal atoms that a learned potential quenched and r²SCAN relaxed. r²SCAN found the structures, and the hybrids are single points there. DD-PBE0 has 1/ε∞ of exact exchange, and HISS is a double range-separated hybrid. Each site is an O that was chosen at random, apart from its cell's others. \"HSE06, relaxed\" is no single point, but has each structure converged again in HSE06. At each charge DFT relaxed starting structures about the site. Where a first round of those gave a form of the wanted sort, with an even number of electrons, a learned potential proposed more. The lowest form of that sort was taken, which needn't be the lowest in the cell. Where hops were searched, it then settled, step by step, into any lower minimum that it reaches with its charge kept, either over less than 0.2 eV or, if that minimum is no hop away, by a way no higher than its lowest hop. The film wasn't annealed about it. At +1 it's the ion Cl⁻ at the chosen O's site, or within 2.5 Å of it. At −1, r²SCAN searched for a form that traps two further electrons on metals, of which one lies within 4.2 Å of that site or of the ion. Where there is none, or the level (+1/−1) lies over the conduction edge, it's a shallow donor as far as this search shows, and any such trap is at most metastable. Its starts had the ion at or beside its site, so that form and level are for an ion that has had no time to diffuse away. Parting into a neutral vacancy and a distant ion is often lower, and is estimated apart, where both were calculated. That adds the vacancy's formation energy to that of the added ion that is its cell's lowest in r²SCAN, with no interaction or barrier. Charge 0 wasn't searched, since all three traps of one electron that we tested gave it to the band in a larger cell. A hop moves the defect by over 1.5 Å, or changes which anions are bonded to each other. It keeps its charge all the way, and in r²SCAN has a barrier back of at least 0.15 eV. Ways on which the charge leaves for a band weren't aimed at, and don't count. A move of under 2.5 Å counts only if the ion both loses a metal and gains one. Changing places with an O was hardly searched. A hop may only cross the void that it's in, and leaving that can take several times as much, so the lowest doesn't show how mobile it is. Its hops were aimed at places between the film's atoms. Most leave its own site vacant, though an O may move in. Those by way of a second vacancy, which may be far lower, weren't searched. A hop's barrier is r²SCAN's highest saddle over the start, with no zero-point energy or correction for images. Where it has several, those within 0.1 eV of that one were tested too, and some lower ones, as where its prefactor is large. Its rate adds the waiting time over any of them that lengthens the wait by a quarter or more in some method. An untested one may still be the slowest. A rate is along that one way, and counts no time in any minimum but the start. A hop's end may fall further. A single hop may be undone, so these aren't the activation energies of diffusion. A hop is a site's lowest of its sort in r²SCAN, even where the defect would sooner ionise. A site has no value where none of that sort was converged, and may have none where its search suggests a lower one, so those that have one needn't be typical. Nor has it one in a method in which the hop is shallow, with a filled level at its start or a counted saddle over the conduction edge or within 0.3 eV of it. Of a site's hops that end with the same sort of bonds among anions, only the lowest counts, and none does where a lower way was left unjoined. At 14 sites of seven such defects in two compositions, r²SCAN's search was repeated with about twice the starts and paths. Two, of F and Cl in an O's place, found lower starts and hadn't ended. Of the others' 14 lowest barriers, eight stayed within 0.05 eV, and six fell, by 3 to 23%, so a lower hop is often missed. Converged again in cells four times as large, in r²SCAN at the lower cutoff, 13 barriers moved by 0.06 eV (root mean square; 4% of their mean), and one of them by about 20%. Another, which moves 26 atoms, didn't converge there. At the same structures, 94 r²SCAN barriers, none of them O₂'s, differed in VASP by 0.05 eV (root mean square; 4% of their mean), and the oxide ion's by 9%. Against the RPA at the same structures, 131 barriers of F, Cl, N₂ and the oxide ion differed by 8% in r²SCAN, 4% in HSE06, 5% in DD-PBE0 and 14% in HISS (root mean squares, over their mean of 1.3 eV). These defects' prefactors weren't tested, and nor was the harmonic approximation. We know of no measured barrier or rate that is surely this defect's, so these values are unchecked."], "members": [{"member": "cell 2, site 117 (In2Zn2)", "note": "Its own metals are InZn2.", "r²SCAN": 1.72, "HSE06": 1.98, "HISS": 2.45, "HSE06, relaxed": 1.98}, {"member": "cell 3, site 140 (Ga2Zn)", "note": "Its own metals are GaZn.", "r²SCAN": 0.33, "HSE06": 0.24, "DD-PBE0": 0.24, "HISS": 0.23, "HSE06, relaxed": 0.23}, {"member": "cell 4, site 124 (In2Zn2)", "note": "Its own metals are InZn2.", "r²SCAN": 1.4, "HSE06": 1.39, "DD-PBE0": 1.43, "HISS": 1.5, "HSE06, relaxed": 1.38}, {"member": "cell 5, site 151 (Ga2Zn)", "note": "Its own metals are Ga2.", "r²SCAN": 2.25, "HSE06": 2.32, "DD-PBE0": 2.46, "HISS": 2.71}, {"member": "cell 8, site 75 (Ga2Zn)", "note": "Its own metals are Ga. It starts from a lower form than the first search's, into which it settled.", "r²SCAN": 1.76, "HSE06": 1.94, "DD-PBE0": 1.99, "HISS": 2.13, "HSE06, relaxed": 1.94}]}]}